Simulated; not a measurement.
{"formula": "P2TeS6", "space_group": "R3", "property": "point defect", "of": {"defect": "As on S's site", "site": ["S", "9b", 0, 0.6828, 0.1427]}, "method": {"name": "HSE06 supercell at one k-point, with the atoms held where r²SCAN+rVV10 left them after a search in PBEsol, and corrected for its size", "program": "VASP 6.6.1, with our DFT code for the band gap and the permittivities, and pydefect 0.10.1 for the correction"}, "notes": ["Charges from +1 to −3 were calculated, in a supercell of 54 atoms whose images lie 11.4 Å apart. There, at one mean-value k-point, away from Γ, VASP relaxed 18 defect structures with PBEsol, and then, with r²SCAN+rVV10, the best at each charge that the defect held. A relaxation stops, often at its first step in the second functional, once it is predicted to gain under 4 meV more in the first or 8 meV in the second, and that gain is counted. One that runs out of steps may have up to 50 meV left. The size correction (after Kumagai and Oba) uses a static permittivity of 6 to 32 by axis. Of two sites it is on the one that is lowest at a charge of −1, by 0.05 eV in PBEsol. Its other charges were started only there, and on another site its levels may differ.", "Only the nearest neighbours are listed, so longer bonds may be left out.", "The remaining notes are on the crystal's structure and ground state.", "The gap in r²SCAN+rVV10 is typically 20 to 30% too narrow, by our tests.", "With spin–orbit coupling a gap in r²SCAN+rVV10 is usually too narrow, so it needn't be nearer the real one than the gap without."], "caution": "Some of these results are doubtful; see the notes after them.", "values": {"host_band_gap_eV": 1.99, "stable_charges": null, "transition_levels": [{"charges": "+1/-1", "above_valence_band_eV": null, "below_conduction_band_eV": null}, {"charges": "-1/-3", "above_valence_band_eV": null, "below_conduction_band_eV": null}]}, "structure": {"cell": {"a": 6.141, "c": 19.541}, "sites": [["P", "3a", 0, 0, 0], ["P", "3a", 0, 0, 0.1136], ["Te", "3a", 0, 0, 0.3896], ["S", "9b", 0, 0.6828, 0.1427], ["S", "9b", -0.0084, 0.3126, 0.9712]], "relaxed_in": "r²SCAN+rVV10", "starting_structure": "a guess, made by putting other elements into another crystal's structure, and relaxing or resizing it with learned potentials"}, "ground_state": {"method": "r²SCAN+rVV10", "program": "our DFT code", "energy_above_hull_meV_per_atom": 0, "magnetic_order": "none"}, "notes_on_the_results": {"notes": ["VASP then ran HSE06 on four of the defect's structures and on the perfect cell, with the atoms held. Those are the states that were stable in r²SCAN or might become so, and the hybrid hasn't tested any other charge. The valence-band top is the perfect cell's highest level, moved by r²SCAN's step from its k-point to the true top, and the gap of 2.0 eV is HSE06's by our DFT code. These values leave out spin–orbit coupling, which narrows the ground state's gap by 0.17 eV.", "The study in r²SCAN has these doubts. At a charge of −3, but for the move of the conduction-band bottom to HSE06's, electrons are bound hardly more deeply than in the perfect crystal, if at all, and may lie on the host. So that charge isn't counted. Whether a charge more positive than 0 is stable isn't known, since that turns on an energy that this method can't give. Whether a charge more negative than −1 is stable isn't known, since that turns on an energy that this method can't give. The hybrid ran only on its structures, so a level beside a charge of −3 isn't settled here either.", "As the Fermi level rises through the gap, the defect's charge seems to go from +1 to −1, then −3. (+1/−1) isn't settled: at a charge of 0, its hole might trap itself in so polar a crystal, and no distortion that would trap it was calculated. Whatever that state's energy, the charges +1 and −1 cross 0.66 eV above the valence-band top and 1.33 eV below the conduction-band bottom, so the acceptor level is at least that deep. The charge of +1 may not be stable at all, since the state at a charge of 0 may lie lower. (−1/−3) isn't settled, and came out 1.48 eV above the valence-band top and 0.51 eV below the conduction-band bottom. It takes more than one electron at once (negative U), and there the charge −2 lies 0.24 eV higher.", "Counting from the valence-band top, the study from r²SCAN+rVV10's energies, in the same gap, has (+1/−1) unsettled at 0.51 eV; (−1/−3) at 1.44 eV. Not all of that study's levels are settled.", "At a charge of −1, it has 1 P at 2.23 Å and 1 Te at 2.57 Å, where S had 1 P at 2.03 Å and 1 Te at 2.69 Å, and lies 0.3 Å off the site. At a charge of −3, it has 1 P at 2.26 Å and 1 Te at 2.57 Å, where S had 1 P at 2.03 Å and 1 Te at 2.69 Å, and 3 S atoms have moved 0.6 to 0.8 Å off their sites. At a charge of +1, it has 1 S at 2.36 Å, 1 P at 2.45 Å and 1 Te at 2.74 Å, where S had 1 P at 2.03 Å and 1 Te at 2.69 Å, and lies 0.7 Å off the site, and one S atom has moved 1.1 Å towards the defect's site.", "At a charge of −3 at least one starting structure didn't settle, or rearranged the whole cell, and is left out."], "on_the_method": {"known_error": "Only two deep acceptors' levels were checked, which were 0.06 and 0.13 eV deeper than measured."}}, "run_times": {"this_property": ["Our DFT code, r²SCAN single point, 2 runs (9 atoms): 8 s (4×4×4 k-mesh) and 14 s (200 k-points) on 4 vCPUs (AMD EPYC).", "Our DFT code, r²SCAN single point with band energies, 3 runs (9 atoms, 4×4×4 k-mesh): from 30 s (bands at 30 k-points) to 37 s (bands at 49 k-points) on 4 vCPUs (Intel Xeon), summing to 1.7 min.", "Our DFT code, HSE06 single point with band energies (9 atoms, 4×4×4 k-mesh, bands at 3 k-points): 92 s on 16 vCPUs (AMD EPYC).", "Our DFT code, r²SCAN single point with band energies (9 atoms, 98 k-points, bands at 4 k-points): 6 s on 4 vCPUs (AMD EPYC).", "Our DFT code, r²SCAN DFPT Γ-point phonons, permittivity and Born charges with their ground state (9 atoms, 81 k-points, further k-points of its own for the field's response): 22 s on 16 vCPUs (AMD EPYC).", "pydefect, finite-size charge corrections, 23 runs: 2 to 3 s each on 4 vCPUs (AMD EPYC), summing to 55 s.", "Its runs, timed or not, include those on the perfect crystal, and the semilocal search for the defect's structures."]}}